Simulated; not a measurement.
{"property": "XPS core-level shifts at a defect", "host": "4H-SiC", "formula": "SiC", "space_group": "P6_3mc", "defect": "an interstitial Fe", "symbol": "Fe_i(-2)", "charge": -2, "series": ["Core-level shifts of the host's atoms around an interstitial guest in 4H-SiC"], "method": "Every value is calculated by DFT, and not measured, in the plane-wave PAW program VASP 6.6.1. The cell has 160 sites, on a lattice from r²SCAN in our DFT code, with one mean-value k-point, a cutoff of 410 eV and the PAW files C, Fe and Si_GW. The start is the lowest state of this charge in an earlier search of many sites, shapes and spins, in r²SCAN and HSE06. Its relaxation is in the meta-GGA r²SCAN, as a closed shell. That state's bonds, charges and core levels are used to choose at most three atoms, within 5.5 Å of the defect. On that structure, r²SCAN, the screened hybrid HSE06 and the GGA PBEsol give each one's binding energy as the difference of two total energies (ΔSCF), without and with a whole core hole. Its electron leaves the cell, the valence electrons relax, and the atoms and the other core electrons are held. The hole has no spin, and there is no spin–orbit coupling. Such an energy holds a constant of the PAW file, so only its shift is given, from a reference in the same supercell. Our own code aligns each cell with the perfect one by its far atoms' core levels, and takes out the potential of a charged defect's images, as Kumagai and Oba's point charges (Phys. Rev. B 89, 195205) in the crystal's calculated static permittivity. Bader charges are from critic2, with the smooth valence density summed in the whole density's basins, so they can differ from all-electron ones. The warm-ups start from neutral atoms' density, which in a charged cell draws a harmless warning from VASP's mixer (BRMIX).", "definitions": "A positive shift is to a higher binding energy. It's that between two peaks of one sample, with one Fermi level, in the limit of few defects. A defect that moves the Fermi level also moves all the peaks together, which isn't counted. A charged defect's own potential is counted, with no screening by free carriers or by a nearby defect of the other sign. The initial-state part is from the Kohn–Sham core level in the ground state, and the screening part is the rest, which is negative where the electrons screen the hole better than at the reference. The final state is the one that an SCF with a closed shell reached, and there are no satellites, widths or intensities. Few atoms lie beside a dilute defect, so a shift doesn't show that its peak could be seen. A small v is a vacancy.", "lab_check": "This method missed its lab check, whose mark was a mean miss of 25%. On 36 shifts of a host's atom with one or two known bonds changed, r²SCAN's mean miss was 0.63 eV, or 56% of the measured shifts' mean size (59% in HSE06 and 52% in PBEsol). Of the 34 that were measured at 0.3 eV or more, it gave 33 the right sign and 1 almost no shift, but it gave the smaller shift of Si–H in silicon the wrong sign. All are lines of O, C, Si, Ge or As, so no metal's line was checked, and none was measured at a lone defect in a bulk crystal. They are of the same bond at a surface, at an interface or in a film, where its strain, screening and charge differ. Our shift was too large in 13 of the 14 where our defect was charged (mostly O–H), and too small in 15 of the 22 where it was neutral. On 6 shifts between two forms of a guest, mostly in heavily doped or implanted samples, r²SCAN's mean miss was 2.55 eV (89%), with every sign right. Most of that miss is from two shifts in SiO₂ between forms of opposite charge, which it made about 2.5 times too large.", "known_error": "In our tests in r²SCAN, a cell about twice as large moved 35 shifts at 16 charged defects by a mean 0.02 eV (1.5% of their mean size) and at most 0.08, and 12 shifts at 6 neutral ones by a mean 0.04 eV (6%) and at most 0.15, at a deep defect in silicon. A cutoff of 600 eV with harder PAW files for the light elements moved 20 shifts by a mean 0.01 eV (0.7%). Like atoms' core levels in the perfect cells differ by up to 0.04 eV, and mostly by under 0.01, so a shift of under 0.1 eV means little. Searching 47 defects again, with three times the random moves, found a state that was over 0.1 eV lower at 5 of their 154 stable charges (3%), all in oxides.", "notes": ["Fe's own line isn't given, as this defect is the reference for Fe's other forms in this crystal.", "In our tests on a few gas molecules, the frozen core of this PAW file for Si made Si 2p shifts about 10% larger than all-electron ΔSCF's in PySCF with bonds to F or Cl, and about 20% with bonds to O."], "lines": [{"line": "C 1s", "atom": "C5", "which": "the C whose bonds the defect changes most, or one of several such, which is on or near a site of its own, 2.0 Å from the nearest part of the defect", "neighbours_in_r²SCAN": "4 Si at 1.78 to 1.95 Å and 1 Fe at 2.03 Å", "Bader_charge_in_r²SCAN_e": -2.69, "against": "the line of C on the same kind of site in the perfect crystal", "shift_eV": {"r²SCAN": -0.94, "HSE06": -0.99, "PBEsol": -0.89}, "shift_from_the_mean_line_of_all_its_sites_eV": {"r²SCAN": -0.97, "HSE06": -1.02, "PBEsol": -0.91}, "agreement_between_methods": "The three methods agree on the sign. They span 0.10 eV, or 11% of their mean size.", "parts_in_r²SCAN_eV": {"initial_state": -0.76, "screening": -0.18}, "alignment_and_images_included_in_r²SCAN_eV": -0.58, "reference_sites_in_r²SCAN": [{"is_this_atom's": true, "share": 0.5, "neighbours": "4 Si at 1.88 to 1.90 Å", "Bader_charge_e": -2.73, "shift_from_the_mean_eV": -0.03}, {"share": 0.5, "neighbours": "4 Si at 1.89 Å", "Bader_charge_e": -2.73, "shift_from_the_mean_eV": 0.03}]}, {"line": "Si 2p", "atom": "Si9", "which": "the Si whose bonds the defect changes most, or one of several such, which is on or near a site of its own, 2.2 Å from the nearest part of the defect", "neighbours_in_r²SCAN": "4 C at 1.88 to 1.95 Å and 1 Fe at 2.21 Å", "Bader_charge_in_r²SCAN_e": 2.63, "against": "the line of Si on the same kind of site in the perfect crystal", "shift_eV": {"r²SCAN": -1.15, "HSE06": -1.15, "PBEsol": -1.08}, "shift_from_the_mean_line_of_all_its_sites_eV": {"r²SCAN": -1.13, "HSE06": -1.13, "PBEsol": -1.06}, "agreement_between_methods": "The three methods agree on the sign. They span 0.07 eV, or 6% of their mean size.", "parts_in_r²SCAN_eV": {"initial_state": -0.95, "screening": -0.2}, "alignment_and_images_included_in_r²SCAN_eV": -0.58, "reference_sites_in_r²SCAN": [{"share": 0.5, "neighbours": "4 C at 1.88 to 1.89 Å", "Bader_charge_e": 2.74, "shift_from_the_mean_eV": -0.02}, {"is_this_atom's": true, "share": 0.5, "neighbours": "4 C at 1.89 to 1.90 Å", "Bader_charge_e": 2.73, "shift_from_the_mean_eV": 0.02}]}], "structure_in_r²SCAN": {"shape": "One Fe lies between the sites, with 4 C at 2.01 to 2.03 Å and 6 Si at 2.20 to 2.22 Å.", "largest_force_eV_per_Å": 0.03, "triplet_above_the_closed_shell_at_this_structure_and_k_point_eV": 1.33, "nearest_and_most_shifted_atoms": {"columns": "atom, x, y and z (Å from the defect's middle), Bader charge (e), and initial-state shift (eV; C 1s and Si 2p) from its own site in the perfect crystal, or for one of the defect's own atoms from its reference", "rows": ["Fe1 0.000 0.000 0.000 -0.55 –", "C2 -1.643 -0.953 0.665 -2.71 -0.70", "C3 0.012 1.903 0.665 -2.71 -0.70", "C4 1.654 -0.943 0.664 -2.71 -0.70", "C5 0.009 0.002 -2.031 -2.69 -0.76", "Si6 -1.559 0.904 1.267 +2.62 -0.93", "Si7 0.004 -1.802 1.267 +2.62 -0.94", "Si8 -1.554 -0.900 -1.287 +2.63 -0.91", "Si9 1.567 0.905 1.269 +2.63 -0.95", "Si10 0.007 1.801 -1.287 +2.63 -0.91", "Si11 1.566 -0.898 -1.287 +2.63 -0.90", "C12 -3.088 1.787 0.612 -2.75 -0.72", "C13 0.007 -3.569 0.611 -2.75 -0.73", "C14 0.004 -1.778 3.159 -2.75 -0.70", "C15 -1.539 0.893 3.158 -2.75 -0.70", "C16 1.546 0.893 3.160 -2.75 -0.71", "Si17 -3.091 -1.785 1.250 +2.77 -0.90", "Si18 0.004 3.572 1.251 +2.77 -0.92", "Si19 3.096 -1.782 1.253 +2.77 -0.91"]}, "primitive_cell_Å": ["3.0779 0.0000 0.0000", "-1.5390 2.6655 0.0000", "0.0000 0.0000 10.0772"], "supercell_matrix": [[0, 4, 0], [2, -1, -1], [-5, -2, 0]], "nearest_image_Å": 12.3}, "run_times": ["r²SCAN relaxation in VASP, with core levels and a triplet's single point (161 atoms): 569 s on 16 vCPUs (AMD EPYC).", "r²SCAN relaxation of the perfect cell in VASP, with core levels and Bader charges (160 atoms): 369 s on 16 vCPUs (AMD EPYC).", "r²SCAN single point in VASP, and its Bader charges in critic2, 2 runs (160 to 161 atoms): 228 to 229 s each on 16 vCPUs (AMD EPYC).", "r²SCAN single points without a core hole and with each, in VASP, from a semilocal warm-up, 3 runs (160 to 161 atoms): 379 to 752 s each on 16 vCPUs (AMD EPYC).", "HSE06 single point without a core hole, in VASP, from a semilocal warm-up, 2 runs (160 to 161 atoms): 651 to 4,635 s each on 16 vCPUs (AMD EPYC).", "HSE06 single point with a core hole, in VASP, from a semilocal warm-up, 6 runs (160 to 161 atoms): 397 to 5,005 s each on 16 vCPUs (AMD EPYC).", "PBEsol single points without a core hole and with each, in VASP, from a semilocal warm-up, 3 runs (160 to 161 atoms): 191 to 374 s each on 16 vCPUs (AMD EPYC).", "PBEsol single point without a core hole, in VASP, from a semilocal warm-up (160 atoms): 72 s on 16 vCPUs (AMD EPYC)."]}